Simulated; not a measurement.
{"title": "Selective deposition: a molecule's loss from a full layer of SiMe₂Cl₂ [dichlorodimethylsilane] on amorphous HfO₂ with 6.7 OH per nm², by heat", "notation": "A star marks what is bound to the surface. Where an atom or a bond is called the face's, it may be the layer's.", "scope": "Only a few sorts of loss were searched, and “the by-product” is whatever leaves the layer. The molecule's going back as it came isn't among them. A step that takes a proton of the face's was tried only for a molecule with one nearby. No other isomer of what leaves was searched.", "series": [{"series": "Selective deposition: a molecule's loss from a layer of SiMe₂Cl₂ [dichlorodimethylsilane] on each surface, by heat", "what_changes": "the surface"}, {"series": "Selective deposition: a molecule's loss from a layer of each inhibitor on amorphous HfO₂ with 6.7 OH per nm², by heat", "what_changes": "the inhibitor"}], "method": {"slab": "The slab was cut from a glass that the learned potential PET-MAD-S 1.6 quenched from the melt, and that r²SCAN+rVV10 relaxed to zero stress. Its lower part is held, and carries three split water molecules. That potential placed the water, and annealed the slab, and r²SCAN+rVV10 then chose among several forms. It carries a layer of SiC₂H₆Cl from SiMe₂Cl₂, held by Si–O bonds, in place of some of the face's H (SiMe₂Cl₂ + H* → SiC₂H₆Cl* + HCl), with 4 in the cell, or 3.3 per nm². Learned potentials proposed that packing, and it's full by our own criterion. For each sort of loss up to three molecules were tried, from the half that the potential finds better held (or the nearest pairs, for a disulfide), and the easiest is given. A weaker one may go sooner, and the last ones later. For this record DFT relaxed all but the 49 held atoms of the slab's 141 (Hf₂₈Si₄C₈H₃₄O₆₃Cl₄), in a periodic cell of 11.05 by 10.82 Å at 92° (1.19 nm²) that is 32.5 Å high.", "dft": "Plane-wave PAW DFT, with a cutoff of 540 eV (around which the plane waves fade out), the Γ point alone, Gaussian smearing of 0.01 eV and a dipole correction. Each gas is one molecule in a box, at the same cutoff. Structures were converged on r²SCAN+rVV10's own forces, to 0.03 eV/Å unless a doubt says otherwise, by our optimiser, in which a learned potential only chooses the next point. Each energy is then a single point with a search for lower electronic states, magnetic ones included. The values in HSE06-D3(BJ), optB88-vdW, rev-vdW-DF2 and ωB97M-V are such single points on r²SCAN+rVV10's structures, and not those methods' own minima or saddles.", "search_for_reactions": "The sorts of reaction were chosen by rule, from the molecule's groups and the face's sites. Each was searched with the potential PET-MAD (PET-MAD-S 1.6, learned from r²SCAN without spin), with D3(BJ) added, from many conformers at a few sites of each kind, by climbing from half-made bonds and by driving them. DFT followed the likeliest paths of the likeliest sorts, going by their tops and by how firmly their products are held. A product is its own path's, and a lower one may lie at another site. A saddle has a negative curvature in DFT, and was followed down on both sides. No barrier was searched for between the layer and a path's own start. A lower path, or another reaction altogether, may exist.", "warnings": "The optimiser's points go through the program's interface for dynamics, which can warn of a trajectory's energy whenever the search jumps to an unrelated structure. A real change of electronic state at a given structure shows against its single point, and is then listed as a doubt.", "states": "All of these are r²SCAN+rVV10's, unless a key names another method. An atom's number is its place in the cell, and a bonded neighbour is any atom within about 1.3 times the sum of the covalent radii, which at a saddle can be a mere contact. Energies count from the surface before the step, with any arriving gas far away. An imaginary wavenumber is from DFT's curvature along a direction that the optimiser's model gave, so its size is a lower limit. A slab's gap and edges are those of the whole thin slab at its k-points, surface states and underside included, so they aren't the material's own. Where a molecule has no bound empty level, its LUMO is a state of its box. The dipole is the whole cell's, and is positive where its positive end is on top. Lists of vibrations hold the other atoms still, and so can give a smaller imaginary one. Positions are those of the molecule and the atoms that hold it, with the vacuum along +z."}, "known_errors": ["This method's transition states missed our check against measurements: r²SCAN+rVV10 put 18 of 19, mostly of small molecules on silicon and metals, lower against the gas than experiments do, and was off by 0.38 eV on average (76% of their mean size, or 3.7 decades in a rate at 250 °C), and rev-vdW-DF2 by 0.30 eV (59%). A second check judged r²SCAN+rVV10's mean errors by pass marks that we fixed beforehand. Its measurements are mostly of small molecules, and its desorptions mostly of weakly bound ones, near 200 K. The 55 free-energy barriers to desorption from metals were 22% off, mostly too high, which passes, but is no better than guessing one value for all (rev-vdW-DF2 was 30% off, mostly too low, and misses). Without Au and Ag r²SCAN+rVV10's error is 32%, which would miss. The 31 on bare oxides and graphite were 18% off, which passes (rev-vdW-DF2 was 29% off, and misses). The 20 prefactors of desorption were 1.5 decades off, mostly too high, which only just passes, but is no better than guessing one value for all. The 16 free-energy barriers to a first reaction on metals were 26% off, mostly too low, which misses (rev-vdW-DF2 was 26% off, mostly too low, and misses). The 14 free-energy barriers to a layer's decomposition on metals were 51% off, mostly too high, which misses, and is no better than guessing one value for all (rev-vdW-DF2 was 50% off, and misses). The worst was four times too high, in a perfect layer that left its fragments no free site, and 3 more layers gave no value. The 10 chances that a precursor reacts at a collision were 4.2 decades off, too high in 8, which misses, and is no better than guessing one value for all (rev-vdW-DF2 was 4.0 decades off, too high in 8, and misses). About half of those references are our estimates from the dose that saturates a face, whereas the calculation is for its best site. The 12 chances that H₂ or CH₄ reacts at a collision with a metal were 1.6 decades off, too high in 12, which passes (rev-vdW-DF2 was 1.0 decades off, too high in 10, and passes). The 43 full layers' densities were 27% off, which misses. On metals the outcome was right for 42 of 43 molecules that react on heating, and 18 of 27 that leave whole, which misses. Another 5 of its slowest cases hadn't ended. No rate was checked for a precursor of Mo, Ru or Hf, on a native oxide, or for any precursor on a layer.", "Outside the rates, energies are electronic ones, extrapolated to no smearing, with no zero-point, thermal or entropy terms and no spin–orbit coupling. They hold for this slab and coverage, and the slab's size wasn't varied for this case.", "The layer is one small, perfect patch, and its neighbours' rearranging adds noise to every energy. A molecule beside a gap, a step or an earlier loss may go much sooner. One that has made further bonds to the face or to its neighbours, which this layer leaves out, may go much later.", "These are calculated steps on ideal slabs, and no forecast of whether or where a film grows, even where the methods agree. A rule that we built on such steps called 22 of 50 published cases of selective deposition rightly (44%), where always saying “no selectivity” gets 25."], "doubts": ["This is one patch of 1.2 nm² of one glass, whose sites differ from each other and from other patches'.", "Some of these results are doubtful; see the notes after them."], "reactions": [{"sort": "leaving with a proton of the face's", "equation": "C₂H₆ClOSi* + H* → C₂H₇ClOSi", "reacting_bonds": {"where_the_path's_search_began": "with the proton of an OH bonded to two Hf, for the first molecule that was tried", "bonds_to_form": ["H98–O97"], "bonds_to_break": ["O72–H98"], "bonds_free_to_break_or_stay": ["O97–Hf55", "O97–Hf79"]}, "outcome": "One saddle was found on the path.", "doubts": ["Some of these results are doubtful; see the notes after them."], "values": [{"quantity": "energy of the highest saddle, from the surface before it", "eV": {"r²SCAN+rVV10": 0.78, "HSE06-D3(BJ)": 0.78, "optB88-vdW": 0.58, "rev-vdW-DF2": 0.6, "ωB97M-V": 0.8}, "agreement": "The slab's 5 methods with dispersion agree on the sign, and span 0.22 eV, or 28% of r²SCAN+rVV10's value."}, {"quantity": "largest rise to a saddle on the path itself", "definition": "The energy of the saddle less that of the path's start.", "eV": {"r²SCAN+rVV10": 0.85, "HSE06-D3(BJ)": 0.88, "optB88-vdW": 0.77, "rev-vdW-DF2": 0.75, "ωB97M-V": 0.89}, "agreement": "The slab's 5 methods with dispersion span 0.14 eV, or 16% of r²SCAN+rVV10's value."}, {"quantity": "reaction energy with all the products on the surface, from the surface before it", "eV": {"r²SCAN+rVV10": 0.63, "HSE06-D3(BJ)": 0.61, "optB88-vdW": 0.43, "rev-vdW-DF2": 0.46, "ωB97M-V": 0.65}, "agreement": "The slab's 5 methods with dispersion agree on the sign, and span 0.22 eV, or 35% of r²SCAN+rVV10's value."}, {"quantity": "reaction energy with the by-product in the gas, from the surface before it", "eV": {"r²SCAN+rVV10": 1.57, "HSE06-D3(BJ)": 1.69, "optB88-vdW": 1.48, "rev-vdW-DF2": 1.26, "ωB97M-V": 1.74}, "agreement": "The slab's 5 methods with dispersion agree on the sign, and span 0.48 eV, or 31% of r²SCAN+rVV10's value."}, {"quantity": "desorption energy of the by-product, which includes the surface's relaxation afterwards, with no barrier searched for", "eV": {"r²SCAN+rVV10": 0.93, "HSE06-D3(BJ)": 1.08, "optB88-vdW": 1.05, "rev-vdW-DF2": 0.8, "ωB97M-V": 1.09}, "agreement": "The slab's 5 methods with dispersion agree on the sign, and span 0.29 eV, or 31% of r²SCAN+rVV10's value."}], "states": [{"state": "the path's start", "is": "a minimum", "energy_eV": -0.07, "lengths_Å": {"H98–O97": 2.7, "O72–H98": 0.97, "O97–Hf55": 3.61, "O97–Hf79": 2.02}, "bonded_neighbours_Å": {"Hf55": "O81 1.99, O101 2.00, O70 2.10, O72 2.17, O94 2.18, O99 2.25", "O72": "H98 0.97, Hf55 2.17, Hf74 2.20", "Hf79": "O97 2.02, O51 2.05, O53 2.15, O78 2.16, O65 2.17, O75 2.20, O81 2.37", "O97": "Si112 1.61, Hf79 2.02", "H98": "O72 0.97"}, "bader_charges_e": {"Hf55": 2.75, "O72": -1.31, "Hf79": 2.73, "O97": -1.55, "H98": 0.59}, "gap_eV": {"r²SCAN+rVV10": 4.35, "HSE06-D3(BJ)": 5.46}, "dipole_e_Å": 0.18, "other_bonds_since_the_reactants": "Hf55–O99 formed"}, {"state": "the saddle", "is": "a saddle", "energy_eV": 0.78, "lengths_Å": {"H98–O97": 0.97, "O72–H98": 2.61, "O97–Hf55": 3.73, "O97–Hf79": 2.37}, "angles_deg": {"O72–H98–O97": 102, "Hf55–O97–H98": 35, "Hf79–O97–H98": 102}, "imaginary_wavenumber_per_cm": 271, "bonded_neighbours_Å": {"Hf55": "O72 1.99, O101 2.01, O81 2.05, O70 2.15, O99 2.25, O94 2.27", "O72": "Hf55 1.99, Hf74 2.01", "Hf79": "O51 2.02, O65 2.07, O53 2.12, O78 2.15, O75 2.15, O81 2.31, O97 2.37", "O97": "H98 0.97, Si112 1.69, Hf79 2.37", "H98": "O97 0.97"}, "bader_charges_e": {"Hf55": 2.72, "O72": -1.31, "Hf79": 2.7, "O97": -1.43, "H98": 0.6}, "gap_eV": {"r²SCAN+rVV10": 4.38, "HSE06-D3(BJ)": 5.47}, "dipole_e_Å": 0.28, "other_bonds_since_the_reactants": "Hf55–O99 formed"}, {"state": "the path's end", "is": "a minimum", "energy_eV": 0.63, "lengths_Å": {"H98–O97": 0.98, "O72–H98": 3.75, "O97–Hf55": 3.78, "O97–Hf79": 2.32}, "bonded_neighbours_Å": {"Hf55": "O72 1.98, O101 2.01, O81 2.06, O70 2.16, O94 2.26, O99 2.28", "O72": "Hf55 1.98, Hf74 2.00", "Hf79": "O51 2.01, O65 2.07, O53 2.13, O75 2.15, O78 2.21, O81 2.28, O97 2.32", "O97": "H98 0.98, Si112 1.69, Hf79 2.32", "H98": "O97 0.98"}, "bader_charges_e": {"Hf55": 2.73, "O72": -1.31, "Hf79": 2.7, "O97": -1.48, "H98": 0.65}, "gap_eV": {"r²SCAN+rVV10": 4.37, "HSE06-D3(BJ)": 5.48}, "dipole_e_Å": 0.25, "other_bonds_since_the_reactants": "Hf55–O99 formed"}, {"state": "the surface after the step", "is": "a minimum", "bonded_neighbours_Å": {"Hf55": "O72 1.96, O81 1.99, O101 2.03, O70 2.16, O99 2.27, O94 2.34", "O72": "Hf55 1.96, Hf74 1.98", "Hf79": "O51 2.02, O65 2.05, O53 2.11, O78 2.14, O75 2.16, O81 2.28, Cl111 2.84"}, "bader_charges_e": {"Hf55": 2.71, "O72": -1.29, "Hf79": 2.67}, "gap_eV": {"r²SCAN+rVV10": 4.37, "HSE06-D3(BJ)": 5.35}, "band_edges_from_the_vacuum_eV": {"r²SCAN+rVV10": {"highest_filled": -5.48, "lowest_empty": -1.11}, "HSE06-D3(BJ)": {"highest_filled": -6.15, "lowest_empty": -0.8}}, "dipole_e_Å": 0.68, "other_bonds_since_the_reactants": "Hf55–O99 and Hf79–Cl111 formed"}, {"state": "the leaving gas", "is": "a molecule of SiC₂H₇OCl", "lengths_Å": {"H98–O97": 0.96}, "bonded_neighbours_Å": {"O97": "H98 0.96, Si112 1.64", "H98": "O97 0.96"}, "bader_charges_e": {"O97": -1.43, "H98": 0.6}, "homo_lumo_gap_eV": {"r²SCAN+rVV10": 7.02, "HSE06-D3(BJ)": 7.35}}], "vibrations_at_its_top": {"method": "r²SCAN+rVV10, harmonic, with imaginary wavenumbers written as negative", "moving_atoms": "C2H7ClO2Si", "zero_point_energy_less_the_reactants_eV": -0.03, "wavenumbers_per_cm": [3710, 3134, 3133, 3117, 3111, 3034, 3026, 1443, 1438, 1431, 1422, 1289, 1273, 1114, 858, 837, 819, 767, 757, 703, 675, 657, 488, 376, 354, 343, 262, 246, 225, 215, 156, 137, 131, 115, 103, 97, 83, 62, -288]}, "positions_Å": {"the saddle": "O51 3.74 2.70 14.64; O53 -0.04 3.16 14.21; Hf55 4.64 5.34 16.95; O65 2.05 4.11 13.19; O70 5.44 6.96 15.79; O72 4.75 3.36 17.07; Hf74 4.82 1.67 15.98; O75 1.51 1.21 15.10; O78 0.80 5.04 15.83; Hf79 1.88 3.33 15.11; O81 3.28 5.14 15.43; O94 2.92 6.78 17.23; O97 1.84 2.92 17.44; H98 2.27 3.72 17.79; O99 6.88 5.47 17.07; O101 4.54 5.61 18.94; Si112 1.31 1.95 18.72; C113 0.47 3.01 19.97; H114 -0.49 3.34 19.58; H115 0.29 2.44 20.88; H116 1.07 3.88 20.25; C117 0.29 0.56 18.12; H118 -0.08 0.02 19.00; H119 0.81 -0.15 17.48; H120 -0.58 0.93 17.57; Cl121 3.01 1.17 19.62", "the surface after the step": "O51 3.73 2.68 14.64; O53 -0.04 3.17 14.22; Hf55 4.61 5.29 16.87; O65 2.06 4.11 13.18; O70 5.41 6.92 15.70; O72 5.02 3.37 16.91; Hf74 4.83 1.64 15.96; O75 1.51 1.22 15.11; O78 0.82 5.05 15.83; Hf79 1.88 3.35 15.08; O81 3.27 5.13 15.40; O94 3.03 6.99 17.14; O99 6.84 5.63 17.14; O101 3.87 5.07 18.74; Cl111 1.98 2.77 17.85"}, "notes_on_the_results": {"doubts": ["At the saddle none of the step's own bonds is clearly forming or breaking: each is either well beyond a bond's length or little changed by the unstable mode, in which H98 moves most. So it's either a very loose saddle or that of another motion on the way, such as a group's turning. Values that rest on it are this path's, and a better path may lie lower."]}}], "rates": {"about": "Rates are by transition-state theory, from each named method's energies on r²SCAN+rVV10's structures, with a value for each temperature. The spread is the range of the methods' logarithms. rev-vdW-DF2 and optB88-vdW are close kin, so their agreement shows little. Gases are ideal, with their translation, rigid rotation, symmetry number and spin. Calculated vibrations are r²SCAN+rVV10's harmonic ones, of the whole molecule and of the surface's light atoms that it engages. A small imaginary one counts as real, and any under 50 cm⁻¹ is raised to that. Every site is taken to cover 0.2 nm², to match the calculated one, to ignore its neighbours and to trap each molecule that strikes it while it's empty. Desorption follows from that by detailed balance. “At once” marks a constant over kT/h, about 10¹³ s⁻¹, where this theory fails and no spread is given. A reaction's rate is how fast an unreacted site is converted for good, if that were its only reaction. A layer's group that leaves as a molecule counts as lost only once it's in the gas. Tunnelling, other conformers and a weakly bound molecule's free gliding are left out, so the spread isn't the whole error. These are single steps on an ideal face, and not rates of growth.", "celsius": [150, 250, 350, 450], "reactions": [{"equation": "C₂H₆ClOSi* + H* → C₂H₇ClOSi", "vibrations": "calculated", "over_its_transition_state": {"log10_prefactor_per_second_at_250_C": 13.9, "arrhenius_activation_energy_eV_at_250_C": {"r²SCAN+rVV10": 0.79, "rev-vdW-DF2": 0.61, "optB88-vdW": 0.58, "HSE06-D3(BJ)": 0.78, "ωB97M-V": 0.81}, "log10_rate_constant_per_second": {"r²SCAN+rVV10": [4.5, 6.3, 7.5, 8.4], "rev-vdW-DF2": [6.6, 8.0, 9.0, 9.6], "optB88-vdW": [7.0, 8.3, 9.2, 9.8], "HSE06-D3(BJ)": [4.6, 6.4, 7.6, 8.4], "ωB97M-V": [4.3, 6.1, 7.4, 8.3], "spread": [2.7, 2.2, 1.8, 1.5]}}, "log10_reverse_rate_constant_per_second": {"r²SCAN+rVV10": [11.0, 11.4, 11.7, 11.8], "rev-vdW-DF2": [11.0, 11.4, 11.7, 11.8], "optB88-vdW": [11.1, 11.4, 11.7, 11.9], "HSE06-D3(BJ)": [10.9, 11.3, 11.5, 11.7], "ωB97M-V": [10.9, 11.3, 11.6, 11.8], "spread": [0.2, 0.1, 0.2, 0.2]}, "desorption_of_its_by_product": {"log10_prefactor_per_second_at_250_C": 18.3, "arrhenius_activation_energy_eV_at_250_C": {"r²SCAN+rVV10": 0.84, "rev-vdW-DF2": 0.7, "optB88-vdW": 0.95, "HSE06-D3(BJ)": 0.98, "ωB97M-V": 0.99}, "log10_rate_constant_per_second": {"r²SCAN+rVV10": [8.3, 10.3, 11.5, 12.4], "rev-vdW-DF2": [9.9, 11.6, 12.6, "at once"], "optB88-vdW": [7.0, 9.1, 10.6, 11.6], "HSE06-D3(BJ)": [6.6, 8.9, 10.4, 11.4], "ωB97M-V": [6.5, 8.7, 10.3, 11.3], "spread": [3.4, 2.9, 2.3, null]}}, "log10_rate_per_site_per_second": {"r²SCAN+rVV10": [1.8, 5.2, 7.2, 8.3], "rev-vdW-DF2": [5.5, 7.8, 8.9, 9.6], "optB88-vdW": [2.8, 6.0, 8.1, 9.4], "HSE06-D3(BJ)": [0.3, 4.0, 6.4, 8.0], "ωB97M-V": [-0.2, 3.5, 6.0, 7.7], "spread": [5.7, 4.3, 2.9, 1.9]}}]}, "notes_on_the_results": {"doubts": ["The layer is crowded, in that its weakest molecule gains 0.7 eV less than a lone one in r²SCAN+rVV10. Any one molecule's loss can relieve that, so a fast loss may only thin the layer."]}, "run_times": ["r²SCAN+rVV10 relaxation, with the learned potential PET-MAD choosing the steps, 2 runs (129 to 141 atoms): 169 to 470 s each on 16 vCPUs (Intel Xeon).", "r²SCAN+rVV10 single point, with a search for lower electronic states, 6 runs (129 to 141 atoms): 200 to 369 s each on 16 vCPUs (AMD EPYC, Intel Xeon).", "search for the step's paths with the learned potential PET-MAD and D3(BJ) (141 atoms): 4,775 s on 32 vCPUs (AMD EPYC).", "r²SCAN+rVV10 search for saddles and their ends in the DFT code, with the learned potential PET-MAD choosing the steps (141 atoms): 1,126 s on 16 vCPUs (Intel Xeon).", "r²SCAN+rVV10 relaxation of a molecule in the DFT code, with the learned potential PET-MAD choosing the steps (12 atoms): 33 s on 8 vCPUs (Intel Xeon).", "r²SCAN+rVV10 single point of a molecule in the DFT code, with a search for lower electronic states (12 atoms): 52 s on 8 vCPUs (Intel Xeon).", "rev-vdW-DF2 single point of a molecule in the DFT code, with a search for lower electronic states (12 atoms): 25 s on 8 vCPUs (AMD EPYC).", "optB88-vdW single point of a molecule in the DFT code, with a search for lower electronic states (12 atoms): 27 s on 8 vCPUs (AMD EPYC).", "HSE06-D3(BJ) single point of a molecule in the DFT code, with a search for lower electronic states (12 atoms): 31 s on 8 vCPUs (AMD EPYC).", "ωB97M-V single point of a molecule in the DFT code, with a search for lower electronic states (12 atoms): 74 s on 8 vCPUs (AMD EPYC).", "rev-vdW-DF2 single point, with a search for lower electronic states (141 atoms): 150 s on 16 vCPUs (Intel Xeon).", "optB88-vdW single point, with a search for lower electronic states (141 atoms): 70 s on 16 vCPUs (AMD EPYC).", "HSE06-D3(BJ) single point, with a search for lower electronic states (141 atoms): 517 s on 16 vCPUs (AMD EPYC).", "ωB97M-V single point, with a search for lower electronic states (141 atoms): 5,819 s on 16 vCPUs (Intel Xeon).", "rev-vdW-DF2 single points on 4 structures in the DFT code, with a search for lower electronic states (141 atoms): 797 s on 16 vCPUs (Intel Xeon).", "optB88-vdW single points on 4 structures in the DFT code, with a search for lower electronic states (141 atoms): 238 s on 16 vCPUs (AMD EPYC).", "HSE06-D3(BJ) single points on 4 structures in the DFT code, with a search for lower electronic states (141 atoms): 2,156 s on 16 vCPUs (AMD EPYC).", "ωB97M-V single points on 4 structures in the DFT code, with a search for lower electronic states (141 atoms): 28,342 s on 16 vCPUs (Intel Xeon).", "r²SCAN+rVV10 force constants by finite differences in the DFT code, 5 runs (129 to 141 atoms): 317 to 1,739 s each on 16 vCPUs (AMD EPYC, Intel Xeon).", "r²SCAN+rVV10 force constants by finite differences in the DFT code (12 atoms): 395 s on 8 vCPUs (AMD EPYC)."]}